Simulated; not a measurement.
{"formula": "Ni2Pt8Cu", "space_group": "C2/m", "property": "orbital make-up of the electronic states", "method": {"name": "r²SCAN, with Löwdin's projections of the states", "program": "our DFT code", "known_error": "In our tests on 61 crystals, our DFT code and VASP agreed within 0.05 eV on a centre and 1 point on a share nine times in ten, but another choice of orbitals often changes a share by 10 to 60% of itself, and typically moves a centre by 0.1 eV, or by 0.3 for an early metal's d and 0.7 for a metal's p."}, "notes": ["Our DFT code projects the states on free atoms' orbitals, made orthogonal by Löwdin's method, and our own script averages over energy, so counts and shares are approximate.", "A shell's centre is the mean energy of the middle 80% of its filled states, over all its element's atoms, and its marks are the means around their 10% and 90% points. Its count includes its share of the bonds, so a formally empty shell has one too.", "Energies are from the Fermi level, and states are counted down to −12 eV. A shell may have gaps between its marks, so its centre is a mean and needn't be a level. Weight in a distant band can pull a mark far out, and the centre too.", "Densities of states are of both spins, and are converged to about 5%, except beside narrow peaks and in dips. Those at the Fermi level are averaged over about 0.1 eV, so beside a steep edge they take in its tail.", "The rest of the states lies in shells that aren't named, such as most elements' outer s, or in no orbital, as between the atoms. Most metals' empty p shells aren't projected on, so their neighbours' counts and shares take in part of that weight.", "These states are calculated without spin–orbit coupling, which would split Pt 5d.", "The remaining notes are on the crystal's structure and ground state.", "r²SCAN can give a metal moments that are too large, or that the real one lacks, and can choose the wrong order."], "structure": {"cell": {"a": 13.859, "b": 3.86, "c": 6.115, "beta": 106.03}, "sites": [["Ni", "4i", 0.2734, 0, 0.3619], ["Pt", "4i", 0.0971, 0, 0.4568], ["Pt", "4i", 0.181, 0, 0.9209], ["Pt", "4i", 0.3584, 0, 0.8022], ["Pt", "4i", 0.4535, 0, 0.2701], ["Cu", "2a", 0, 0, 0]], "relaxed_in": "r²SCAN", "starting_structure": "a calculated one from the Alexandria database"}, "values": {"filled_shells": {"Ni 3d": {"electrons_per_atom": 8.7, "centre_eV": -2.25, "lower_mark_eV": -4.5, "upper_mark_eV": -0.6}, "Pt 5d": {"electrons_per_atom": 9.0, "centre_eV": -3.49, "lower_mark_eV": -6.1, "upper_mark_eV": -0.8}, "Cu 3d": {"electrons_per_atom": 9.7, "centre_eV": -2.32, "lower_mark_eV": -4.1, "upper_mark_eV": -1.0}}, "states_at_the_fermi_level_per_eV_per_atom": 0.85, "mean_states_per_eV_per_atom_in_ranges_from_the_fermi_level": {"−1.5 to 0 eV": 1.39, "−0.3 to 0 eV": 0.98, "0 to 0.3 eV": 0.82, "0 to 1.5 eV": 0.55}, "shares_at_the_fermi_level_percent": {"Pt 5d": 71, "Ni 3d": 19, "Cu 3d": 3, "the rest": 8}, "states_at_the_fermi_level_per_eV_per_atom_of_its_element": {"Ni 3d": 0.87, "Pt 5d": 0.83, "Cu 3d": 0.26}}, "ground_state": {"method": "r²SCAN", "program": "our DFT code", "energy_above_hull_meV_per_atom": 26, "magnetic_order": "ferromagnetic"}, "notes_on_the_results": {"notes": ["Within 1.5 eV of the Fermi level the density of states, per eV and atom and averaged over about 0.1 eV, is highest (1.67) at the lower end of that range. Within 1.5 eV of the Fermi level it is lowest (0.28) at +1.25 eV."]}, "run_times": {"this_property": ["Our DFT code, r²SCAN single point with density of states (11 atoms, 600 k-points, 3,564-point k-mesh for the density of states, spin-polarised): 5.1 min on 16 vCPUs (Intel Xeon)."]}}